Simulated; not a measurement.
{"formula": "VPd5Au2", "space_group": "I4/mmm", "property": "magnetic moments under pressure", "method": {"name": "r²SCAN, from cells of slightly less and more volume with the shape and atoms relaxed, at 0 K", "program": "dft", "known_error": "In our tests of r²SCAN on three strongly magnetic metals, the net moment's fall with pressure was within 12% of the measured one in two of them, but three times too small in YFe₂, and in 29 crystals whose d ln m/d ln V was 1 or more, another meta-GGA found no magnetic order in half, and typically differed by a factor of two in the rest."}, "notes": ["The values leave out spin–orbit coupling.", "The remaining notes are on the crystal's structure and ground state.", "r²SCAN can give a metal moments that are too large, or that the real one lacks, and can choose the wrong order."], "structure": {"cell": {"a": 3.97, "c": 15.606}, "sites": [["V", "2a", 0, 0, 0], ["Pd", "2b", 0, 0, 0.5], ["Pd", "8g", 0, 0.5, 0.1173], ["Au", "4e", 0, 0, 0.2513]], "relaxed_in": "r²SCAN", "starting_structure": "a guess, made by putting other elements into another crystal's structure, and relaxing or resizing it with learned potentials"}, "values": {"log_moment_slope_with_log_volume": 1.79, "hydrostatic_bulk_modulus_GPa": 174}, "ground_state": {"method": "r²SCAN", "program": "dft", "energy_above_hull_meV_per_atom": 0, "magnetic_order": "antiferromagnetic"}, "notes_on_the_results": {"notes": ["With 2% less and more volume (steps of 0.02 in ln V), and the shape and atoms relaxed, in the same magnetic order, the pressure changes by +3.69 and −3.29 GPa, which is a bulk modulus of 174 GPa. Each 1% of volume changes a by 0.33% and c by 0.34%.", "The integral of the spin density's size, which is 0.25 μB per atom, changes by −3.65% when squeezed and by +3.51% when stretched, so d ln m/d ln V is 1.79."]}, "run_times": {"this_property": ["r²SCAN relaxation in a fixed cell, 8 runs (16 atoms, 420 k-points, spin-polarised): from 41 s (1 step) to 75 s (3 steps) on 16 vCPUs (AMD EPYC), summing to 8.0 min."]}}